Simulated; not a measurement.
{"material": "amorphous B₂Sr₂O₅ on InAs", "family": "amorphous insulators on silicon, germanium and other cubic channels", "design": {"channel": "InAs", "host": "B", "guest": "Sr", "share": 0.5, "nitrogen": 0}, "what": "one periodic stack of amorphous B₂Sr₂O₅ and InAs(001), with two interfaces", "formula": "In48Sr38As40B38O107", "method": "A stack is periodic, with two abrupt interfaces on InAs(001), and has no native oxide, interlayer, hydrogen or fixed charge. Both of the channel's faces end in In. The insulator has just enough extra anions to take the electrons of the faces' cut bonds. The insulator was melted and quenched between the faces by the learned potential PET-MAD, with every mass set to 25 u, under restraints that keep the channel whole, its back bonds free of anions, the anions apart and the film unpolarised. Then r²SCAN relaxed it for up to about eight steps at one k-point, with the channel's inner planes held, and lined up the two sides by the potentials at their atoms. The insulator's edges are medians over 6 cells of the glass alone, which PET-MAD quenched and r²SCAN relaxed. They are from PBE0 with 1/ε∞ of exact exchange, in one snapshot of PET-MAD's zero-point and 300 K vibrations. The channel's edges are HSE06's at r²SCAN's lattice, with the valence edge raised as spin–orbit coupling raises r²SCAN's. The code is our DFT code, but for the channel's lattice and spin–orbit shift and the glass's ε∞, which are VASP's.", "check_against_measurements": {"summary": "This method failed its check, against internal photoemission from one group on 12 channels and photoemission from seven groups on silicon. Between channels, a change in the insulator's conduction edge over the channel's valence edge was 0.68 eV off (root mean square), where 0.5 was allowed and predicting no change gives 0.70. A change of insulator was 0.69 eV off for electrons, against 0.64, and 0.87 for holes, against 0.92. Without silica, both were about twice as far off as predicting no change. Against internal photoemission, the conduction edges of insulators other than silica lay 0.5 eV too low on silicon, on average, and 0.5 eV too high on germanium. Barriers for holes were 0.7 eV too high on average, and Al₂O₃'s and HfO₂'s on silicon 0.9 to 2.3 eV too high. Nine of the alloy channels weren't compared, SiGe among them. The channel's gap, which the barrier for electrons subtracts, is unchecked, as are the density, the permittivity and the bonds.", "properties": {}}, "caveats": ["The potential feels no long-range field, and it sets where the ions near the interface end up, and so the interface's dipole. Melting eight pairs again in r²SCAN moved their mean barriers by up to 0.7 eV, and the standard errors leave that out.", "A stack has a gap if r²SCAN gives it over 0.3 eV at its one k-point. The others are averaged in, and the mean is unsound if they are the majority.", "By our own rule, a cell is partly crystallised if its cations' strongest Bragg peak is over half a perfect crystal's. Glassy ones have 0.15 to 0.4 of it, and some lie between.", "The hybrid's gaps of these glasses can miss those of real films by about 2 eV either way. Silica's is 9.9 eV against a measured 8.9 (Afanas'ev and Stesmans, 2000)."], "this_stack": {"electron_barrier_ev": 3.073, "hole_barrier_ev": 3.421, "r2scan_gap_at_one_k_point_ev": 1.255}, "mean_of_all_stacks": {"electron_barrier_ev": 3.732, "hole_barrier_ev": 2.763, "percent_with_a_gap": 100.0}, "partly_crystallised": false, "strongest_bragg_peak_of_the_cations": 0.106, "mean_atom_of_the_channel_faces": {"bonds_to_insulator_anions": 2.25, "bonds_to_insulator_cations": 0.125, "bonds_along_the_face": 0.0, "share_with_under_four_bonds": 0.0}, "largest_force_left_ev_angstrom": 0.335, "quench_ps": 13.8, "structure_from_learned_potential": {"lattice_angstrom": [[12.219, 0.0, 0.0], [0.0, 12.219, 0.0], [0.0, 0.0, 39.641]], "sites_fractional": [["In", 0.0238, 0.0592, 0.3851], ["In", 0.2423, 0.2449, 0.3768], ["In", 0.9905, 0.5108, 0.3948], ["In", 0.2316, 0.7585, 0.3744], ["In", 0.5306, 0.0195, 0.3825], ["In", 0.7372, 0.2431, 0.3856], ["In", 0.5259, 0.4988, 0.3829], ["In", 0.7759, 0.6908, 0.404], ["As", 0.1156, 0.3885, 0.3476], ["As", 0.3802, 0.1182, 0.3457], ["As", 0.1095, 0.898, 0.3448], ["As", 0.3824, 0.6298, 0.3491], ["As", 0.6328, 0.3725, 0.3429], ["As", 0.8751, 0.1395, 0.3447], ["As", 0.6415, 0.8638, 0.3523], ["As", 0.8796, 0.6264, 0.3485], ["In", 0.004, 0.2589, 0.3072], ["In", 0.2523, 0.0009, 0.3065], ["In", 0.9973, 0.7517, 0.308], ["In", 0.2511, 0.5011, 0.3091], ["In", 0.4995, 0.249, 0.307], ["In", 0.7487, 0.9962, 0.3101], ["In", 0.5103, 0.7611, 0.3097], ["In", 0.7572, 0.5058, 0.3077], ["As", 0.125, 0.125, 0.2697], ["As", 0.375, 0.375, 0.2697], ["As", 0.125, 0.625, 0.2697], ["As", 0.375, 0.875, 0.2697], ["As", 0.625, 0.125, 0.2697], ["As", 0.875, 0.375, 0.2697], ["As", 0.625, 0.625, 0.2697], ["As", 0.875, 0.875, 0.2697], ["In", 0.0, 0.0, 0.2312], ["In", 0.25, 0.25, 0.2312], ["In", 0.0, 0.5, 0.2312], ["In", 0.25, 0.75, 0.2312], ["In", 0.5, 0.0, 0.2312], ["In", 0.75, 0.25, 0.2312], ["In", 0.5, 0.5, 0.2312], ["In", 0.75, 0.75, 0.2312], ["As", 0.125, 0.375, 0.1926], ["As", 0.375, 0.125, 0.1926], ["As", 0.125, 0.875, 0.1926], ["As", 0.375, 0.625, 0.1926], ["As", 0.625, 0.375, 0.1926], ["As", 0.875, 0.125, 0.1926], ["As", 0.625, 0.875, 0.1926], ["As", 0.875, 0.625, 0.1926], ["In", 0.0, 0.25, 0.1541], ["In", 0.25, 0.0, 0.1541], ["In", 0.0, 0.75, 0.1541], ["In", 0.25, 0.5, 0.1541], ["In", 0.5, 0.25, 0.1541], ["In", 0.75, 0.0, 0.1541], ["In", 0.5, 0.75, 0.1541], ["In", 0.75, 0.5, 0.1541], ["As", 0.125, 0.125, 0.1156], ["As", 0.375, 0.375, 0.1156], ["As", 0.125, 0.625, 0.1156], ["As", 0.375, 0.875, 0.1156], ["As", 0.625, 0.125, 0.1156], ["As", 0.875, 0.375, 0.1156], ["As", 0.625, 0.625, 0.1156], ["As", 0.875, 0.875, 0.1156], ["In", 0.9963, 0.0075, 0.0778], ["In", 0.2524, 0.251, 0.0742], ["In", 0.0005, 0.5011, 0.0774], ["In", 0.2527, 0.7484, 0.0783], ["In", 0.4971, 0.0069, 0.0757], ["In", 0.7523, 0.245, 0.0778], ["In", 0.4914, 0.5079, 0.076], ["In", 0.75, 0.7461, 0.0783], ["As", 0.1276, 0.3875, 0.0358], ["As", 0.3797, 0.1308, 0.0317], ["As", 0.1306, 0.8827, 0.0426], ["As", 0.3687, 0.6355, 0.0352], ["As", 0.6278, 0.3781, 0.0426], ["As", 0.8755, 0.1268, 0.0372], ["As", 0.6241, 0.8712, 0.0415], ["As", 0.88, 0.6316, 0.0404], ["In", 0.9795, 0.2796, 0.0018], ["In", 0.2626, 0.9725, 0.9997], ["In", 0.9955, 0.7746, 0.005], ["In", 0.2, 0.5575, 0.9987], ["In", 0.5082, 0.2809, 0.9987], ["In", 0.7629, 0.9746, 0.0034], ["In", 0.4937, 0.7752, 0.9992], ["In", 0.7614, 0.4936, 0.0054], ["Sr", 0.1889, 0.3873, 0.9139], ["O", 0.0652, 0.4359, 0.8657], ["B", 0.8698, 0.0058, 0.5195], ["Sr", 0.2649, 0.8061, 0.4902], ["O", 0.0069, 0.4603, 0.9226], ["O", 0.6779, 0.6881, 0.8406], ["Sr", 0.175, 0.4948, 0.748], ["O", 0.6309, 0.0535, 0.979], ["O", 0.2263, 0.111, 0.5258], ["B", 0.2637, 0.7314, 0.7737], ["O", 0.8231, 0.844, 0.6853], ["Sr", 0.6753, 0.5255, 0.8815], ["O", 0.7945, 0.6579, 0.6195], ["O", 0.8038, 0.8184, 0.7426], ["O", 0.7567, 0.802, 0.4418], ["O", 0.1483, 0.1489, 0.4093], ["Sr", 0.4763, 0.8579, 0.7431], ["O", 0.9875, 0.6685, 0.603], ["O", 0.772, 0.2965, 0.4331], ["O", 0.5738, 0.3742, 0.561], ["O", 0.4033, 0.2274, 0.432], ["B", 0.4892, 0.9793, 0.4648], ["O", 0.3061, 0.4846, 0.4844], ["B", 0.6549, 0.3532, 0.8133], ["O", 0.287, 0.5132, 0.6913], ["Sr", 0.8584, 0.3077, 0.9253], ["O", 0.5495, 0.7194, 0.952], ["Sr", 0.7394, 0.7392, 0.5132], ["O", 0.1955, 0.7802, 0.893], ["O", 0.1523, 0.043, 0.6508], ["B", 0.5511, 0.6916, 0.6855], ["O", 0.5975, 0.2218, 0.953], ["B", 0.1763, 0.0065, 0.522], ["O", 0.7033, 0.9599, 0.5801], ["Sr", 0.2458, 0.7236, 0.6809], ["Sr", 0.0741, 0.4605, 0.6134], ["O", 0.5093, 0.2298, 0.8995], ["O", 0.3663, 0.8379, 0.8751], ["Sr", 0.6977, 0.8787, 0.6399], ["O", 0.0719, 0.3914, 0.7092], ["O", 0.8693, 0.0895, 0.4972], ["B", 0.8427, 0.455, 0.5215], ["B", 0.871, 0.6778, 0.5958], ["Sr", 0.2472, 0.0256, 0.5965], ["O", 0.4641, 0.0026, 0.8878], ["O", 0.3844, 0.2126, 0.5112], ["Sr", 0.9345, 0.4231, 0.8189], ["B", 0.1548, 0.1617, 0.9544], ["O", 0.4101, 0.6149, 0.5145], ["O", 0.413, 0.3859, 0.9717], ["O", 0.8711, 0.5699, 0.429], ["B", 0.7511, 0.8538, 0.7113], ["O", 0.6468, 0.8817, 0.7095], ["O", 0.3552, 0.3704, 0.3941], ["Sr", 0.9429, 0.2439, 0.4552], ["Sr", 0.6816, 0.5346, 0.5798], ["O", 0.718, 0.6319, 0.932], ["O", 0.6641, 0.2343, 0.5274], ["O", 0.2254, 0.9309, 0.6964], ["O", 0.4465, 0.4888, 0.9209], ["O", 0.5844, 0.3902, 0.5011], ["B", 0.8135, 0.9678, 0.5809], ["B", 0.641, 0.6488, 0.9561], ["O", 0.6439, 0.5988, 0.9872], ["O", 0.9706, 0.4807, 0.665], ["O", 0.5126, 0.9462, 0.4313], ["O", 0.2408, 0.2092, 0.939], ["O", 0.8605, 0.3813, 0.9818], ["O", 0.5479, 0.7375, 0.493], ["O", 0.2241, 0.3701, 0.6496], ["B", 0.9339, 0.2243, 0.6198], ["B", 0.4259, 0.936, 0.864], ["O", 0.3162, 0.9702, 0.7478], ["B", 0.0768, 0.7723, 0.8986], ["Sr", 0.8528, 0.2398, 0.5487], ["O", 0.0844, 0.7174, 0.4615], ["O", 0.877, 0.8964, 0.5109], ["Sr", 0.0054, 0.8226, 0.5601], ["O", 0.3536, 0.6511, 0.4566], ["Sr", 0.8615, 0.6438, 0.6772], ["O", 0.37, 0.8715, 0.9734], ["B", 0.2509, 0.8662, 0.8775], ["O", 0.928, 0.0429, 0.4266], ["O", 0.6562, 0.7856, 0.7858], ["O", 0.1586, 0.053, 0.9654], ["O", 0.0581, 0.4208, 0.4344], ["O", 0.1691, 0.935, 0.5479], ["O", 0.0658, 0.546, 0.7948], ["O", 0.8205, 0.2027, 0.6124], ["Sr", 0.2427, 0.4916, 0.428], ["O", 0.2147, 0.958, 0.8653], ["O", 0.899, 0.3774, 0.5016], ["Sr", 0.5775, 0.2271, 0.4652], ["B", 0.7609, 0.787, 0.7718], ["Sr", 0.4116, 0.0999, 0.9353], ["O", 0.0298, 0.7645, 0.655], ["O", 0.3009, 0.5143, 0.8802], ["B", 0.6773, 0.1337, 0.96], ["B", 0.611, 0.3352, 0.5308], ["O", 0.5874, 0.2769, 0.8096], ["Sr", 0.5204, 0.7485, 0.4353], ["B", 0.2189, 0.9586, 0.6621], ["O", 0.6428, 0.655, 0.6767], ["B", 0.3875, 0.467, 0.9503], ["O", 0.2732, 0.8939, 0.6399], ["B", 0.2542, 0.4427, 0.6706], ["B", 0.3579, 0.5825, 0.4838], ["O", 0.3882, 0.0989, 0.561], ["B", 0.2454, 0.0093, 0.7241], ["O", 0.082, 0.6569, 0.9775], ["Sr", 0.9901, 0.8996, 0.4608], ["O", 0.1273, 0.6469, 0.4053], ["B", 0.0613, 0.6908, 0.6316], ["O", 0.6701, 0.3416, 0.9085], ["B", 0.5142, 0.6698, 0.5182], ["O", 0.0506, 0.2135, 0.9564], ["Sr", 0.7374, 0.9963, 0.4444], ["Sr", 0.1598, 0.6071, 0.8453], ["O", 0.1554, 0.6347, 0.6309], ["Sr", 0.2718, 0.1183, 0.4618], ["O", 0.8222, 0.7345, 0.797], ["Sr", 0.9684, 0.9497, 0.6599], ["B", 0.8244, 0.137, 0.6423], ["O", 0.7229, 0.4298, 0.8178], ["O", 0.4797, 0.588, 0.8709], ["O", 0.1429, 0.9797, 0.4902], ["O", 0.6264, 0.6016, 0.411], ["B", 0.8349, 0.1083, 0.8701], ["Sr", 0.7065, 0.4701, 0.4557], ["O", 0.2066, 0.4949, 0.5596], ["B", 0.0183, 0.1473, 0.7976], ["B", 0.3392, 0.1419, 0.5334], ["B", 0.1363, 0.7246, 0.4316], ["O", 0.0605, 0.0535, 0.7967], ["Sr", 0.4798, 0.7335, 0.8304], ["O", 0.7802, 0.1347, 0.9488], ["Sr", 0.577, 0.0697, 0.5442], ["Sr", 0.1166, 0.2204, 0.6836], ["Sr", 0.9691, 0.0107, 0.9391], ["O", 0.0069, 0.2712, 0.601], ["O", 0.0299, 0.6874, 0.8822], ["O", 0.3869, 0.9611, 0.4771], ["B", 0.1789, 0.585, 0.5468], ["O", 0.573, 0.0284, 0.4827], ["O", 0.4462, 0.9441, 0.8303], ["O", 0.194, 0.7676, 0.7993], ["O", 0.8091, 0.5501, 0.5051], ["O", 0.6389, 0.1225, 0.406], ["O", 0.2038, 0.813, 0.4252], ["O", 0.4578, 0.731, 0.6923], ["O", 0.1956, 0.1059, 0.7231], ["O", 0.3755, 0.7296, 0.7787], ["O", 0.9161, 0.1346, 0.888], ["Sr", 0.0225, 0.7073, 0.7671], ["O", 0.006, 0.5745, 0.7173], ["B", 0.4066, 0.5278, 0.8887], ["O", 0.5191, 0.3863, 0.4247], ["O", 0.8869, 0.8833, 0.9811], ["Sr", 0.9236, 0.6441, 0.9321], ["B", 0.4271, 0.3242, 0.4176], ["Sr", 0.5595, 0.1261, 0.8496], ["O", 0.2162, 0.6948, 0.7439], ["B", 0.7185, 0.7282, 0.8138], ["O", 0.8672, 0.0301, 0.5544], ["O", 0.5761, 0.6498, 0.5454], ["O", 0.0256, 0.8354, 0.9209], ["O", 0.7666, 0.0597, 0.6549], ["B", 0.9836, 0.4598, 0.8886], ["Sr", 0.3623, 0.7207, 0.929], ["O", 0.8815, 0.9216, 0.6041], ["O", 0.7521, 0.0847, 0.8528], ["Sr", 0.2362, 0.9647, 0.8052], ["Sr", 0.3965, 0.4092, 0.5334], ["B", 0.0146, 0.4803, 0.697], ["O", 0.8758, 0.4702, 0.8787], ["O", 0.8479, 0.7022, 0.5632], ["O", 0.8274, 0.4357, 0.5548], ["Sr", 0.9929, 0.5471, 0.4782], ["O", 0.978, 0.2421, 0.7979], ["O", 0.9378, 0.1668, 0.6515], ["B", 0.5914, 0.2728, 0.9175], ["O", 0.2926, 0.53, 0.9541], ["O", 0.1453, 0.6714, 0.5324]]}, "structure_after_r2scan": {"lattice_angstrom": [[12.219, 0.0, 0.0], [0.0, 12.219, 0.0], [0.0, 0.0, 39.641]], "sites_fractional": [["In", 0.0269, 0.0534, 0.3864], ["In", 0.2416, 0.2357, 0.3781], ["In", 0.982, 0.5002, 0.3957], ["In", 0.225, 0.7457, 0.3752], ["In", 0.5318, 0.0121, 0.3812], ["In", 0.7361, 0.2425, 0.3874], ["In", 0.524, 0.4917, 0.3834], ["In", 0.7742, 0.6836, 0.4065], ["As", 0.1155, 0.3814, 0.3488], ["As", 0.3797, 0.1133, 0.3458], ["As", 0.1089, 0.8915, 0.3459], ["As", 0.3812, 0.6247, 0.3498], ["As", 0.6333, 0.3689, 0.3434], ["As", 0.877, 0.1382, 0.3464], ["As", 0.6467, 0.8602, 0.3515], ["As", 0.8775, 0.6231, 0.3499], ["In", 0.0024, 0.2564, 0.3074], ["In", 0.2493, 0.9972, 0.3068], ["In", 0.994, 0.748, 0.3084], ["In", 0.2482, 0.4973, 0.3095], ["In", 0.4979, 0.2472, 0.3074], ["In", 0.7503, 0.9976, 0.3102], ["In", 0.5093, 0.7591, 0.3101], ["In", 0.7561, 0.5051, 0.3081], ["As", 0.125, 0.125, 0.2697], ["As", 0.375, 0.375, 0.2697], ["As", 0.125, 0.625, 0.2697], ["As", 0.375, 0.875, 0.2697], ["As", 0.625, 0.125, 0.2697], ["As", 0.875, 0.375, 0.2697], ["As", 0.625, 0.625, 0.2697], ["As", 0.875, 0.875, 0.2697], ["In", 0.0, 0.0, 0.2312], ["In", 0.25, 0.25, 0.2312], ["In", 0.0, 0.5, 0.2312], ["In", 0.25, 0.75, 0.2312], ["In", 0.5, 0.0, 0.2312], ["In", 0.75, 0.25, 0.2312], ["In", 0.5, 0.5, 0.2312], ["In", 0.75, 0.75, 0.2312], ["As", 0.125, 0.375, 0.1926], ["As", 0.375, 0.125, 0.1926], ["As", 0.125, 0.875, 0.1926], ["As", 0.375, 0.625, 0.1926], ["As", 0.625, 0.375, 0.1926], ["As", 0.875, 0.125, 0.1926], ["As", 0.625, 0.875, 0.1926], ["As", 0.875, 0.625, 0.1926], ["In", 0.0, 0.25, 0.1541], ["In", 0.25, 0.0, 0.1541], ["In", 0.0, 0.75, 0.1541], ["In", 0.25, 0.5, 0.1541], ["In", 0.5, 0.25, 0.1541], ["In", 0.75, 0.0, 0.1541], ["In", 0.5, 0.75, 0.1541], ["In", 0.75, 0.5, 0.1541], ["As", 0.125, 0.125, 0.1156], ["As", 0.375, 0.375, 0.1156], ["As", 0.125, 0.625, 0.1156], ["As", 0.375, 0.875, 0.1156], ["As", 0.625, 0.125, 0.1156], ["As", 0.875, 0.375, 0.1156], ["As", 0.625, 0.625, 0.1156], ["As", 0.875, 0.875, 0.1156], ["In", 0.9974, 0.0053, 0.0763], ["In", 0.2502, 0.2496, 0.075], ["In", 0.0017, 0.5023, 0.0757], ["In", 0.2517, 0.7478, 0.0777], ["In", 0.5008, 0.0043, 0.0753], ["In", 0.753, 0.2441, 0.0777], ["In", 0.495, 0.5049, 0.0761], ["In", 0.7515, 0.7464, 0.0768], ["As", 0.1342, 0.3862, 0.0358], ["As", 0.3741, 0.1259, 0.0335], ["As", 0.1189, 0.8677, 0.0404], ["As", 0.378, 0.6375, 0.0365], ["As", 0.6207, 0.368, 0.0418], ["As", 0.8785, 0.1324, 0.0372], ["As", 0.6369, 0.882, 0.0395], ["As", 0.8839, 0.6357, 0.0381], ["In", 0.9872, 0.281, 0.0003], ["In", 0.2651, 0.9594, 0.0035], ["In", 0.9967, 0.771, 0.9931], ["In", 0.2172, 0.5531, 0.9996], ["In", 0.4832, 0.2815, 0.9994], ["In", 0.7672, 0.9924, 0.9976], ["In", 0.5074, 0.7736, 0.0], ["In", 0.7588, 0.4891, 0.0091], ["Sr", 0.1955, 0.3556, 0.9046], ["O", 0.0472, 0.3976, 0.8624], ["B", 0.8729, 0.9871, 0.5208], ["Sr", 0.2562, 0.7803, 0.4924], ["O", 0.0094, 0.3968, 0.9212], ["O", 0.6321, 0.6446, 0.8372], ["Sr", 0.1262, 0.444, 0.7451], ["O", 0.5868, 0.0299, 0.9742], ["O", 0.2284, 0.0826, 0.5278], ["B", 0.2134, 0.6932, 0.7736], ["O", 0.7753, 0.8112, 0.6816], ["Sr", 0.6603, 0.5045, 0.8844], ["O", 0.7743, 0.6416, 0.6171], ["O", 0.764, 0.7521, 0.7373], ["O", 0.793, 0.7961, 0.4444], ["O", 0.1537, 0.138, 0.4117], ["Sr", 0.4301, 0.8264, 0.7421], ["O", 0.9689, 0.642, 0.6035], ["O", 0.7643, 0.2883, 0.4363], ["O", 0.5751, 0.3505, 0.5605], ["O", 0.4051, 0.2184, 0.4351], ["B", 0.5011, 0.9525, 0.4636], ["O", 0.3012, 0.4561, 0.4856], ["B", 0.6242, 0.3125, 0.8201], ["O", 0.2435, 0.4707, 0.6904], ["Sr", 0.8337, 0.2801, 0.9289], ["O", 0.5606, 0.7134, 0.9526], ["Sr", 0.7318, 0.7365, 0.5149], ["O", 0.1809, 0.7667, 0.9079], ["O", 0.1186, 0.9949, 0.6493], ["B", 0.5063, 0.672, 0.6796], ["O", 0.5671, 0.2137, 0.9548], ["B", 0.1772, 0.9801, 0.5219], ["O", 0.6888, 0.898, 0.5701], ["Sr", 0.2114, 0.6819, 0.6823], ["Sr", 0.0276, 0.4283, 0.6083], ["O", 0.5087, 0.1793, 0.8988], ["O", 0.3123, 0.8088, 0.868], ["Sr", 0.6685, 0.8206, 0.6288], ["O", 0.0268, 0.3479, 0.7032], ["O", 0.8885, 0.0686, 0.4983], ["B", 0.8545, 0.4324, 0.5261], ["B", 0.856, 0.656, 0.5945], ["Sr", 0.2381, 0.9864, 0.5979], ["O", 0.4281, 0.9489, 0.8896], ["O", 0.3948, 0.1742, 0.5157], ["Sr", 0.9013, 0.3825, 0.8198], ["B", 0.1652, 0.1445, 0.9558], ["O", 0.4122, 0.5854, 0.5141], ["O", 0.3959, 0.4012, 0.976], ["O", 0.8583, 0.553, 0.4299], ["B", 0.7065, 0.8102, 0.7083], ["O", 0.6044, 0.8405, 0.7123], ["O", 0.3513, 0.3591, 0.3968], ["Sr", 0.9415, 0.2334, 0.4563], ["Sr", 0.684, 0.5135, 0.5734], ["O", 0.7157, 0.5955, 0.9366], ["O", 0.6688, 0.2177, 0.5253], ["O", 0.2017, 0.8965, 0.6969], ["O", 0.3927, 0.4319, 0.9155], ["O", 0.5735, 0.3694, 0.5011], ["B", 0.7944, 0.9285, 0.5751], ["B", 0.6433, 0.6363, 0.9595], ["O", 0.6448, 0.6047, 0.993], ["O", 0.9243, 0.4467, 0.6607], ["O", 0.5259, 0.9276, 0.4295], ["O", 0.2446, 0.2052, 0.9416], ["O", 0.8669, 0.3898, 0.9805], ["O", 0.5671, 0.6641, 0.4845], ["O", 0.186, 0.3391, 0.6445], ["B", 0.8966, 0.1833, 0.6216], ["B", 0.3899, 0.8974, 0.8623], ["O", 0.2735, 0.9454, 0.7501], ["B", 0.0707, 0.7282, 0.9129], ["Sr", 0.8538, 0.2162, 0.549], ["O", 0.0812, 0.7019, 0.4629], ["O", 0.8913, 0.8771, 0.5151], ["Sr", 0.006, 0.7869, 0.5596], ["O", 0.3387, 0.6264, 0.4589], ["Sr", 0.824, 0.6103, 0.676], ["O", 0.3778, 0.8673, 0.9759], ["B", 0.2079, 0.8395, 0.8824], ["O", 0.9284, 0.0378, 0.427], ["O", 0.6139, 0.7323, 0.781], ["O", 0.1874, 0.0312, 0.9609], ["O", 0.0468, 0.409, 0.4354], ["O", 0.1656, 0.9047, 0.5469], ["O", 0.0215, 0.5049, 0.7933], ["O", 0.7865, 0.1712, 0.6102], ["Sr", 0.2315, 0.4743, 0.4296], ["O", 0.1526, 0.9244, 0.8716], ["O", 0.9124, 0.3594, 0.5056], ["Sr", 0.5852, 0.2109, 0.4639], ["B", 0.7185, 0.7262, 0.7666], ["Sr", 0.4049, 0.0603, 0.9391], ["O", 0.001, 0.7232, 0.6583], ["O", 0.2933, 0.5006, 0.867], ["B", 0.636, 0.1207, 0.9634], ["B", 0.609, 0.3138, 0.5297], ["O", 0.5599, 0.2343, 0.815], ["Sr", 0.4889, 0.7301, 0.4339], ["B", 0.1887, 0.9158, 0.6621], ["O", 0.5922, 0.6506, 0.6633], ["B", 0.3685, 0.4614, 0.9489], ["O", 0.2453, 0.8497, 0.6408], ["B", 0.2132, 0.408, 0.6669], ["B", 0.352, 0.5541, 0.485], ["O", 0.3866, 0.0535, 0.5636], ["B", 0.2152, 0.9828, 0.7229], ["O", 0.0775, 0.6229, 0.9812], ["Sr", 0.9849, 0.8885, 0.4613], ["O", 0.1199, 0.6342, 0.4061], ["B", 0.0347, 0.6527, 0.634], ["O", 0.647, 0.3197, 0.9091], ["B", 0.5206, 0.6318, 0.5144], ["O", 0.0564, 0.1776, 0.9616], ["Sr", 0.7386, 0.9831, 0.4391], ["Sr", 0.1188, 0.5755, 0.8421], ["O", 0.1243, 0.5902, 0.634], ["Sr", 0.2837, 0.0893, 0.4623], ["O", 0.7768, 0.6752, 0.7931], ["Sr", 0.9295, 0.9087, 0.6565], ["B", 0.7795, 0.0923, 0.6367], ["O", 0.6896, 0.391, 0.8253], ["O", 0.4588, 0.5882, 0.8854], ["O", 0.1512, 0.957, 0.4893], ["O", 0.6192, 0.6031, 0.4108], ["B", 0.8147, 0.074, 0.8746], ["Sr", 0.6854, 0.4723, 0.459], ["O", 0.1971, 0.4604, 0.5599], ["B", 0.9945, 0.1106, 0.7975], ["B", 0.3421, 0.1042, 0.5366], ["B", 0.1318, 0.7097, 0.4327], ["O", 0.036, 0.0166, 0.797], ["Sr", 0.4328, 0.6843, 0.8307], ["O", 0.7469, 0.1296, 0.9611], ["Sr", 0.5775, 0.0527, 0.5439], ["Sr", 0.0824, 0.1822, 0.6759], ["Sr", 0.0084, 0.9809, 0.9319], ["O", 0.9804, 0.2287, 0.607], ["O", 0.0344, 0.646, 0.8937], ["O", 0.402, 0.9183, 0.4757], ["B", 0.1719, 0.55, 0.5465], ["O", 0.5805, 0.0061, 0.482], ["O", 0.4218, 0.9102, 0.8298], ["O", 0.1369, 0.7281, 0.7977], ["O", 0.8, 0.5193, 0.5107], ["O", 0.6358, 0.1182, 0.4051], ["O", 0.2026, 0.796, 0.4265], ["O", 0.417, 0.691, 0.6946], ["O", 0.1747, 0.0819, 0.7171], ["O", 0.3233, 0.7078, 0.7808], ["O", 0.8907, 0.1037, 0.8943], ["Sr", 0.9759, 0.6596, 0.7628], ["O", 0.9605, 0.5278, 0.715], ["B", 0.3802, 0.5101, 0.888], ["O", 0.5179, 0.379, 0.4255], ["O", 0.8984, 0.9064, 0.9792], ["Sr", 0.9228, 0.5677, 0.9402], ["B", 0.4258, 0.315, 0.4199], ["Sr", 0.5417, 0.0712, 0.8499], ["O", 0.1749, 0.6459, 0.7443], ["B", 0.6719, 0.6777, 0.8091], ["O", 0.8343, 0.0145, 0.5534], ["O", 0.5727, 0.6425, 0.544], ["O", 0.0094, 0.7803, 0.9368], ["O", 0.7166, 0.0118, 0.6437], ["B", 0.9743, 0.4112, 0.8885], ["Sr", 0.3789, 0.7298, 0.9277], ["O", 0.8651, 0.8862, 0.5983], ["O", 0.7369, 0.0473, 0.8559], ["Sr", 0.2033, 0.9148, 0.807], ["Sr", 0.3919, 0.3765, 0.5341], ["B", 0.9693, 0.4382, 0.6924], ["O", 0.8641, 0.4333, 0.8831], ["O", 0.8398, 0.6758, 0.5615], ["O", 0.8551, 0.4162, 0.5605], ["Sr", 0.9776, 0.5351, 0.4783], ["O", 0.9535, 0.205, 0.7986], ["O", 0.8892, 0.1168, 0.6513], ["B", 0.5732, 0.2444, 0.9171], ["O", 0.3012, 0.5517, 0.9523], ["O", 0.1396, 0.6384, 0.5327]]}, "definitions": "The barrier for holes is the channel's valence edge less the insulator's, and that for electrons is the insulator's conduction edge less the channel's. By our own rule, the glass's valence edge passes over one filled level for every 20 anions, which in oxides usually puts it 0.2 to 0.7 eV under the highest, and with nitrogen can put it further. Its conduction edge passes over up to as many empty levels that are spread over fewer than ten atoms.", "run_times": ["r²SCAN and HSE06 on the channel's crystal in our DFT code (8 atoms): 52 s on 16 vCPUs (AMD EPYC).", "melt, quench and vibrations of the glass with PET-MAD, 6 runs (117 atoms): 2,378 to 2,568 s each on 4 vCPUs (AMD EPYC).", "r²SCAN relaxation of the glass in our DFT code, 6 runs (117 atoms): 240 to 799 s each on 16 vCPUs (AMD EPYC, Intel Xeon).", "levels of the glass in our DFT code, once with HSE06 and twice with dielectric-dependent PBE0, 6 runs (117 atoms): 255 to 711 s each on 16 vCPUs (AMD EPYC, Intel Xeon).", "melt and quench of the insulator on the channel with PET-MAD, 10 runs (271 atoms): 729 to 1,954 s each on 16 vCPUs (AMD EPYC, Intel Xeon).", "r²SCAN relaxation of the stack in our DFT code, 10 runs (271 atoms): 313 to 844 s each on 16 vCPUs (AMD EPYC, Intel Xeon)."]}